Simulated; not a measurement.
{"formula": "GdNi", "space_group": "Cmcm", "property": "relaxed structure and ground state", "method": {"name": "r²SCAN", "program": "VASP 6.6.1", "in_general": "The crystal is relaxed with density functional theory in VASP, a plane-wave PAW code, using r²SCAN, a meta-GGA functional, with spin. DFT starts from a learned potential's guess (PET-MAD or PET-OMat) where that lies near the starting structure, and from the starting structure too where the guess goes far. A few collinear magnetic orders are tried wherever a moment survives, and the relaxation keeps the starting symmetry unless such an order lowers it. All this is at 0 K, for perfectly ordered crystals, without zero-point energy, spin–orbit coupling, a Hubbard U or long-range dispersion forces. VASP gives the energies, forces and stresses, and our own optimiser moves the atoms and the cell, with the stress corrected for the finite cutoff.", "caveats": ["In our tests r²SCAN made most magnetic metals' net moments too large, a few by over half. A weak moment can be several times too large, and even a large one may not be real."]}, "notes": ["In our tests r²SCAN made most magnetic metals' net moments too large, a few by over half. A weak moment can be several times too large, and even a large one may not be real."], "values": {"volume_Å3_per_atom": 20.38, "density_g_per_cm3": 8.8, "formation_energy_eV_per_atom": -0.313, "cohesive_energy_eV_per_atom": 4.64, "band_gap_eV": 0.0, "magnetic_order": "ferromagnetic", "net_spin_moment_μB_per_formula_unit": 7.44, "largest_atomic_spin_moment_μB": 7.16}, "structure": {"cell": {"a": 3.781, "b": 10.384, "c": 4.153}, "sites": [["Gd", "4c", 0, 0.1392, 0.25], ["Ni", "4c", 0, 0.4312, 0.25]], "relaxed_in": "r²SCAN", "starting_structure": "a measured one from the Crystallography Open Database", "before_relaxation": {"space_group": "Cmcm", "cell": {"a": 3.778, "b": 10.365, "c": 4.221}, "sites": [["Gd", "4c", 0, 0.14, 0.25], ["Ni", "4c", 0, 0.428, 0.25]]}}, "measured": ["Measured at an unlisted temperature: a = 3.778 Å, b = 10.365 Å and c = 4.221 Å (Blanco et al., Journal of Physics: Condensed Matter 4, 8233, 1992; COD 1539780). The relaxed volume is 1.4% smaller. In the measured cell, the relaxed fractional coordinates put every atom within 0.04 Å of its measured place."], "notes_on_the_results": {"notes": ["Relaxed GdNi: space group Cmcm, 4 atoms in the primitive cell, 20.38 Å³ per atom, 8.80 g/cm³", "Neighbours: Gd has 7 Ni (2 at 2.87, 4 at 2.90 and 1 at 3.03 Å) and 8 Gd (2 at 3.56, 4 at 3.63 and 2 at 3.78 Å). Ni has 2 Ni at 2.52 Å (111° apart) and 7 Gd (2 at 2.87, 4 at 2.90 and 1 at 3.03 Å).", "Formation energy: −0.313 eV per atom, from ferromagnetic hcp Gd (space group P6_3/mmc) and ferromagnetic fcc Ni (space group Fm-3m).", "Cohesive energy: 4.64 eV per atom, from free atoms. The elements' own are Gd 4.02, Ni 4.63. These all leave out spin–orbit coupling, which usually lowers a free atom's energy more than a bound one's, and so would probably lower the crystal's cohesive energy.", "Magnetism: ferromagnetic, with a net moment of 7.44 μB per formula unit (μ₀M = 2.126 T). The moments within atomic spheres, whose radii are about 0.4 of each atom's shortest bond and so grow with it, are Gd 7.16, Ni −0.17 μB.", "This is the lowest state found from ten collinear starts. On the structure relaxed from parallel spins, rougher runs with fewer k-points give the states these energies in meV per Gd, by the share of Gd–Gd pairs that are opposed: parallel, 0; all at 3.56 Å, half at 3.63 Å and all at 3.78 Å, +7.8; half at 3.56 Å, half at 3.63 Å and all at 3.78 Å, +18.9; 1/4 at 3.56 Å, 1/4 at 3.63 Å and none at 3.78 Å, +20. With each relaxed and with the full k-points, the best other state lies 8.1 meV per Gd higher. The list leaves out further states, from +22 up.", "Band gap (r²SCAN): none, so it is a metal. The density of states at the Fermi level, averaged over about 0.1 eV, is 0.69 per eV per atom. Its spin polarisation is 11%, in favour of the majority spin."]}, "run_times": {"this_calculation": ["VASP, r²SCAN single point, 7 runs (spin-polarised, light settings): from 2.8 min (4 atoms, 75 k-points) to 82 min (8 atoms, 144 k-points) on 4 vCPUs, summing to 3.2 h.", "VASP, r²SCAN single point, 7 runs (spin-polarised): from 13 min (8 atoms, 135 k-points, light settings) to 2.5 h (8 atoms, 720 k-points) on 16 vCPUs, summing to 5.3 h.", "The learned potential PET-OMat, finite-difference Hessian to precondition DFT's relaxation, 4 runs: from 7 s to 10 s (both of those: 4 atoms) on 4 vCPUs, summing to 31 s.", "VASP, r²SCAN relaxation, 4 runs (spin-polarised): from 29 min (4 atoms, 240 k-points, 5 steps) to 2.0 h (4 atoms, 1,440 k-points, 4 steps) on 16 vCPUs (AMD EPYC), summing to 5.1 h.", "VASP, r²SCAN single point with band energies (4 atoms, 1,440 k-points, bands at 262 k-points, spin-polarised): 39 min on 16 vCPUs (Intel Xeon).", "Together these used 190 vCPU-hours."]}}